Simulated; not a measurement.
{"formula": "PdSnS4", "space_group": "P2/m", "property": "refractive index and optical absorption", "method": {"name": "r²SCAN+rVV10 by independent particles, moved to HSE06's gap, without excitons, local fields, phonons or spin–orbit coupling", "program": "dft", "known_error": "In our tests on 54 crystals with direct gaps over 1.2 eV, it missed the refractive index measured below the gap by 3% on average, while Abbe numbers were about a quarter too high, and absorption near the edge was often only half the measured."}, "notes": ["Local fields would lower the index and the absorption most for light polarised perpendicular to its layers. In our tests on four layered semiconductors, that index less the one within the layers was 0.2 to 0.6 too high, so a large birefringence may be half the real one, and a small one many times too small or of the wrong sign.", "The onsets share the error of HSE06's gap. In our tests on nine compounds of Pd, Pt or Ir without moments, none an oxide, fluoride or chloride, HSE06 missed the measured gap by 0.3 eV on average, either way.", "Coordinates of k are in the reciprocal axes of the conventional cell."], "caution": "The crystal's structure or ground state is in some doubt; see the notes after the results.", "values": {"refractive_index_at_long_wavelengths": 3.52, "electronic_permittivity": 12.4, "refractive_index_at_589_nm": 4.26, "refractive_index_at_589_nm_by_polarisation": {"at 37° from c": 4.32, "at 37° from a": 4.11, "along b": 4.4}, "birefringence_at_long_wavelengths": 0.296, "birefringence_at_589_nm": 0.289, "abbe_number": null, "onset_of_direct_absorption_at_1_per_μm_eV": 1.45, "onset_above_band_gap_eV": 0.57, "onset_of_direct_absorption_at_10_per_μm_eV": 1.71, "direct_absorption_at_589_nm_per_μm": 30, "efficiency_of_an_ideal_solar_cell_0.5_μm_thick_by_direct_absorption_percent": 16.3}, "structure": {"cell": {"a": 6.196, "b": 3.61, "c": 5.529, "beta": 90.85}, "sites": [["Pd", "1a", 0, 0, 0], ["Sn", "1e", 0.5, 0.5, 0], ["S", "2m", 0.3192, 0, 0.2558], ["S", "2n", 0.1452, 0.5, 0.7654]], "relaxed_in": "r²SCAN+rVV10", "starting_structure": "a calculated one from the Open Quantum Materials Database"}, "ground_state": {"method": "r²SCAN+rVV10", "program": "dft", "energy_above_hull_meV_per_atom": 43, "magnetic_order": "none"}, "notes_on_the_results": {"notes": ["Every transition is moved up by 0.52 eV, which makes the least direct gap 1.44 eV, as in HSE06. The band gap in HSE06 is 0.88 eV, and without phonons nothing is absorbed between the two.", "The transition across r²SCAN+rVV10's least direct gap, at a point near k = (0.17, 0.21, −0.16), is weak: its Kane energy 2|p|²/m is 0.71 eV, as a mean over polarisations. The first transition at that point whose mean Kane energy is 1 eV or more lies 0.69 eV higher.", "Some polarisation reaches 1 per μm at 1.44 eV, and at 1.59 eV all of them do, a spread of 0.15 eV. The first polarisation lies at 33° from c and the last at 40° from a, 82° apart.", "Up to 8 eV, the mean ε₂, smoothed, has peaks of 18 at 2.7 eV and 7.6 at 6.5 eV.", "Light of 589 nm lies above the direct gap, so the index there is the real part of a complex one, which we haven't tested and which can change fast with the wavelength. The mean index doesn't rise from 656 nm to 486, where it is 4.54 and 3.93, so it has no Abbe number.", "Sunlight (AM1.5G) offers 52.1 mA/cm² above the band gap of 0.88 eV, of which a film 500 nm thick on a mirror, with no reflection at its front, absorbs 30.5 by direct transitions. With only the radiative loss of a perfect absorber with that gap, a film's efficiency would be 16.3%. With so indirect a gap a real film also absorbs with a phonon's help, as silicon does, and could be far more efficient.", "The remaining notes are on the crystal's structure and ground state.", "The crystal's relaxation moved far from the starting structure.", "In r²SCAN+rVV10, a gap as narrow as this crystal's is often half the real one, or less."]}, "run_times": {"this_property": ["HSE06 single point with band energies (6 atoms, 128 k-points, bands at 4 k-points): 16 s on 16 vCPUs (AMD EPYC).", "HSE06 single point (6 atoms, 128 k-points): 44 s on 16 vCPUs (AMD EPYC).", "r²SCAN+rVV10 single point with independent-particle optics, 2 runs (6 atoms, 280 k-points): 19 s (1 k-point for the optics, 15 empty bands) and 3.6 min (30 empty bands) on 4 vCPUs (AMD EPYC).", "Together these used 32 vCPU-minutes."]}}